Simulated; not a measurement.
{"material": "amorphous SiO₂/largely crystalline HfO₂ with an oxide layer of Mg, at 3.6×10¹⁴ cations/cm²", "family": "thinner and thicker dipole layers between amorphous silica and largely crystalline hafnia", "design": {"dopant": "Mg", "codopant": null, "share": 50, "cations": 4}, "added_cations_1e14_per_cm2": {"Mg": 3.63}, "method": "Learned potentials made this structure. NEP89 quenched the two films, and PET-MAD relaxed them, and then, with every mass set to 25 u, melted the middle of the stack at 5000 K, held it at 3200 K for 4.5 ps, cooled it to 1400 K in 9 ps and then to 100 K, and relaxed it. r²SCAN at 500 eV (PAW, Γ point, dipole correction) then relaxed it for up to 12 steps, towards 0.12 eV/Å. Atoms tagged 0 stayed where the potentials put them, and those tagged 2 moved as one body. The undoped stacks' and crystalline oxides' values were calculated beforehand in the DFT code, with the same PAW files. A threshold shift is the vacuum step of a blank, which is the same stack with a layer of HfO₂, less this stack's. The blank's layer has as many cations as this one. What HSE06 adds to the blank is taken from a blank with eight. No cell was tested for whether bonds still join the silica to the hafnia.", "check_against_measurements": "At this dose the method failed its check. With La, Al and Y, mean shifts from the blank were 0.165 V off, where predicting no shift gives 0.166, though the three came out in the measured order. From the stack with no layer, which wasn't the check's zero, they were 0.05 V off. The measured values were interpolated or scaled from other doses, and the other elements and quantities are unchecked at this one. Measured with Mg alone, in other stacks: −0.2 V (Ritzenthaler et al., ICICDT 2015) and −0.5 V (Sato et al., VLSI Symposium 2008), both at unknown doses.", "limits": "There is no silicon channel, gate metal or fixed charge, and the layer was put at the interface by hand. The potentials have no explicit long-range electrostatics. PET-MAD's energies favour large dipoles more than r²SCAN's do, so it probably exaggerates differences between layers. The slab's free faces can set its gap. The melt's height is fixed by an assumed volume for each oxide, which the added thickness mostly repeats.", "note": "This is one small glass. Its step scatters from glass to glass by 0.6 to 1.2 V, depending on the layer, so only the mean of many is a prediction. A state's shares are as the DFT code divides it among the atoms, and another division would give other shares.", "zero_of_the_shifts": "The blank only adds HfO₂ to HfO₂, which should shift nothing, yet its vacuum step lies 0.21 ± 0.05 V from that of the stack with no layer, for an unknown cause. So the zero of these shifts is unsure by about that much, and those from the blank were mostly more negative than the measured ones.", "threshold_shift_of_all_cells_V": {"mean": -0.235, "standard_error": 0.078, "cells": 127, "mean_from_the_stack_with_no_layer": -0.021}, "r2SCAN": {"vacuum_step_hafnia_less_silica_eV": -1.442, "slab_gap_eV": 3.471, "highest_filled_state_shares": {"Si": 0.04, "O": 0.94, "Hf": 0.0, "Mg": 0.01}, "lowest_empty_state_shares": {"Si": 0.01, "O": 0.5, "Hf": 0.48, "Mg": 0.01}, "threshold_shift_V": -0.727, "largest_force_left_eV_per_angstrom": 0.098, "dopants": {"Mg": {"effective_coordination_number": 4.11, "oxygen_bond_angstrom": 2.043, "share_of_its_oxygens_on_Si": 0.56, "share_of_its_oxygens_on_Hf": 0.83}}, "Si_O_Si_bridges": 39, "oxygens_on_one_Si": 18, "O_O_bonds": 0}, "structure_from_the_learned_potentials": {"cell_angstrom": [10.5, 10.5, 28.0], "elements": "Si Si O O Si O Si O Si Si O O O O O O Si O O Si O O Si O O O O O Si O O O O Si O O Si Si O O Si O Si Si O O Si Si O O O O O O Si O O O O O O O Si O O Si O Si Si O O Si O O O O O O Hf O Hf O O O Hf O O O O O O O Hf O O Hf O O O Hf O Hf Hf Hf Hf O Hf O Hf Hf O Hf O O O O O Hf O O Hf Hf O O Hf Hf O O O O O O O O O Hf Hf O O O Hf O Hf Hf Mg O O O O Mg Mg Mg", "tags": "01010000111000011101111001001111111001100001110001010110001110011110111022211112211121111122122211112122122121122121211221212111121112221121111211111111", "positions_angstrom": [[4.026, 0.804, 6.353], [1.02, 3.222, 16.747], [7.85, 9.579, 5.507], [7.756, 6.686, 10.169], [6.425, 9.243, 6.265], [7.815, 1.216, 8.721], [9.622, 6.257, 6.182], [5.628, 2.714, 9.0], [4.738, 8.276, 10.921], [2.578, 2.542, 10.814], [1.579, 5.861, 11.73], [0.784, 2.546, 5.662], [5.471, 4.987, 5.713], [0.204, 5.222, 5.482], [9.85, 6.064, 7.801], [5.43, 7.82, 9.542], [7.176, 2.338, 9.699], [1.869, 10.081, 9.879], [6.724, 6.075, 7.774], [6.447, 6.532, 9.325], [10.33, 4.714, 10.068], [3.795, 3.656, 10.637], [0.529, 4.624, 11.542], [9.876, 7.841, 5.835], [8.093, 5.905, 5.673], [4.834, 9.877, 11.239], [2.8, 4.302, 5.601], [1.184, 4.244, 7.675], [5.695, 6.445, 13.333], [7.828, 3.723, 9.964], [1.708, 6.235, 9.166], [2.18, 2.086, 9.341], [5.442, 1.632, 12.83], [4.767, 4.046, 9.286], [5.5, 5.303, 9.946], [3.598, 0.368, 7.886], [8.024, 10.09, 8.63], [1.798, 7.036, 10.567], [4.478, 5.364, 13.367], [4.524, 2.376, 6.197], [1.084, 0.961, 5.965], [5.212, 10.276, 5.88], [9.383, 9.387, 6.077], [8.448, 0.153, 11.315], [9.789, 4.804, 12.533], [3.16, 1.343, 11.675], [1.238, 4.073, 6.063], [2.177, 0.593, 8.675], [4.113, 4.438, 7.854], [5.928, 2.492, 15.418], [6.049, 7.687, 5.866], [3.184, 7.765, 10.872], [2.629, 0.649, 5.484], [7.984, 9.58, 10.171], [6.247, 3.496, 16.71], [6.734, 9.429, 7.867], [9.28, 9.691, 7.682], [1.032, 0.646, 7.553], [8.198, 3.23, 14.112], [1.366, 3.252, 11.628], [0.525, 8.054, 10.576], [10.432, 10.447, 5.384], [4.257, 4.004, 6.296], [7.514, 1.495, 11.144], [5.854, 7.396, 14.677], [0.754, 9.637, 10.994], [10.051, 0.235, 10.913], [0.467, 5.274, 8.695], [4.356, 0.469, 12.373], [5.462, 7.542, 12.175], [1.139, 9.468, 12.541], [6.55, 6.152, 6.18], [5.385, 9.806, 21.804], [7.851, 8.387, 20.462], [2.835, 9.929, 21.918], [0.288, 9.489, 15.382], [1.012, 4.24, 15.467], [0.246, 1.291, 20.005], [8.68, 5.11, 14.291], [10.358, 9.957, 21.961], [9.687, 1.383, 21.608], [3.532, 4.512, 16.065], [0.196, 8.194, 19.974], [4.816, 3.034, 17.552], [9.454, 4.72, 21.475], [8.464, 0.85, 15.658], [1.853, 6.852, 14.328], [10.44, 4.919, 19.685], [5.424, 8.687, 16.992], [0.113, 10.156, 17.883], [2.946, 6.587, 21.845], [7.875, 4.535, 20.291], [1.634, 10.289, 16.642], [0.45, 3.046, 21.754], [8.32, 6.412, 21.936], [6.606, 9.991, 20.235], [2.808, 10.074, 18.355], [2.879, 8.682, 16.179], [5.163, 5.034, 19.754], [2.585, 5.062, 14.446], [5.414, 1.33, 19.999], [3.83, 2.441, 15.589], [4.09, 8.269, 21.356], [1.78, 3.042, 20.229], [6.634, 6.968, 16.74], [2.603, 8.296, 19.942], [1.491, 9.992, 20.311], [3.229, 3.14, 13.849], [4.142, 1.083, 21.609], [8.734, 10.055, 17.079], [8.059, 8.375, 16.234], [9.512, 8.062, 21.513], [0.26, 6.472, 21.817], [5.144, 8.42, 19.623], [2.68, 4.834, 20.001], [7.306, 10.324, 18.373], [5.667, 1.773, 22.616], [3.703, 4.915, 18.116], [7.428, 3.286, 17.767], [8.537, 2.992, 22.317], [6.816, 6.361, 20.418], [8.857, 4.635, 18.052], [7.926, 0.902, 20.887], [1.749, 1.834, 16.158], [4.209, 4.97, 21.51], [3.67, 8.138, 18.004], [7.096, 5.627, 13.095], [3.743, 10.185, 13.634], [2.365, 6.496, 18.215], [3.366, 3.047, 21.679], [4.059, 0.585, 16.306], [8.889, 5.502, 16.26], [4.81, 6.443, 17.573], [5.438, 6.799, 21.792], [2.62, 1.178, 20.087], [1.573, 6.496, 20.247], [7.35, 1.392, 14.132], [9.248, 7.326, 13.845], [5.898, 4.325, 22.296], [2.05, 3.448, 18.064], [0.515, 8.216, 13.952], [7.534, 6.365, 18.467], [4.69, 9.39, 15.233], [6.727, 2.84, 21.377], [4.696, 3.499, 12.583], [6.37, 10.125, 14.589], [6.348, 4.98, 16.077], [8.292, 10.316, 12.892], [10.082, 3.179, 17.419], [7.816, 8.753, 14.236], [4.287, 1.051, 18.328], [8.276, 5.152, 11.085]]}, "structure_after_r2SCAN": {"cell_angstrom": [10.5, 10.5, 28.0], "elements": "Si Si O O Si O Si O Si Si O O O O O O Si O O Si O O Si O O O O O Si O O O O Si O O Si Si O O Si O Si Si O O Si Si O O O O O O Si O O O O O O O Si O O Si O Si Si O O Si O O O O O O Hf O Hf O O O Hf O O O O O O O Hf O O Hf O O O Hf O Hf Hf Hf Hf O Hf O Hf Hf O Hf O O O O O Hf O O Hf Hf O O Hf Hf O O O O O O O O O Hf Hf O O O Hf O Hf Hf Mg O O O O Mg Mg Mg", "tags": "01010000111000011101111001001111111001100001110001010110001110011110111022211112211121111122122211112122122121122121211221212111121112221121111211111111", "positions_angstrom": [[4.026, 0.804, 6.353], [1.045, 3.183, 16.632], [7.85, 9.579, 5.507], [7.728, 6.704, 10.166], [6.425, 9.243, 6.265], [7.815, 1.216, 8.721], [9.622, 6.257, 6.182], [5.628, 2.714, 9.0], [4.731, 8.286, 10.874], [2.556, 2.542, 10.806], [1.585, 5.806, 11.733], [0.784, 2.546, 5.662], [5.471, 4.987, 5.713], [0.204, 5.222, 5.482], [9.85, 6.064, 7.801], [5.387, 7.81, 9.485], [7.172, 2.321, 9.722], [1.885, 10.043, 9.855], [6.724, 6.075, 7.774], [6.43, 6.535, 9.314], [10.318, 4.696, 10.049], [3.774, 3.654, 10.618], [0.495, 4.594, 11.522], [9.876, 7.841, 5.835], [8.093, 5.905, 5.673], [4.82, 9.889, 11.17], [2.8, 4.302, 5.601], [1.184, 4.244, 7.675], [5.729, 6.455, 13.235], [7.797, 3.707, 10.045], [1.708, 6.228, 9.178], [2.155, 2.085, 9.333], [5.43, 1.658, 12.733], [4.761, 4.043, 9.281], [5.488, 5.301, 9.952], [3.598, 0.368, 7.886], [8.024, 10.09, 8.63], [1.806, 7.006, 10.59], [4.462, 5.44, 13.3], [4.524, 2.376, 6.197], [1.084, 0.961, 5.965], [5.212, 10.276, 5.88], [9.383, 9.387, 6.077], [8.491, 0.114, 11.288], [9.777, 4.808, 12.524], [3.117, 1.312, 11.627], [1.238, 4.073, 6.063], [2.177, 0.593, 8.675], [4.113, 4.438, 7.854], [5.955, 2.486, 15.271], [6.049, 7.687, 5.866], [3.189, 7.737, 10.903], [2.629, 0.649, 5.484], [7.994, 9.554, 10.157], [6.3, 3.494, 16.546], [6.734, 9.429, 7.867], [9.28, 9.691, 7.682], [1.032, 0.646, 7.553], [8.229, 3.211, 14.044], [1.328, 3.222, 11.617], [0.536, 8.026, 10.623], [10.432, 10.447, 5.384], [4.257, 4.004, 6.296], [7.544, 1.451, 11.16], [5.994, 7.396, 14.566], [0.784, 9.62, 10.991], [10.081, 0.215, 10.87], [0.467, 5.274, 8.695], [4.349, 0.49, 12.299], [5.512, 7.586, 12.111], [1.145, 9.484, 12.549], [6.55, 6.152, 6.18], [5.41, 9.783, 21.682], [7.876, 8.364, 20.34], [2.861, 9.907, 21.795], [0.256, 9.462, 15.375], [1.025, 4.205, 15.358], [0.272, 1.289, 19.893], [8.644, 5.091, 14.255], [10.384, 9.935, 21.838], [9.712, 1.36, 21.485], [3.538, 4.508, 15.923], [0.217, 8.158, 19.855], [4.869, 3.067, 17.394], [9.479, 4.698, 21.352], [8.488, 0.839, 15.574], [1.794, 6.861, 14.3], [10.474, 4.894, 19.567], [5.463, 8.669, 16.893], [0.222, 10.14, 17.852], [2.972, 6.564, 21.723], [7.9, 4.512, 20.168], [1.684, 10.271, 16.552], [0.476, 3.023, 21.632], [8.345, 6.39, 21.813], [6.632, 9.968, 20.112], [2.894, 10.054, 18.244], [2.92, 8.672, 16.074], [5.191, 5.005, 19.634], [2.555, 5.074, 14.321], [5.44, 1.308, 19.876], [3.858, 2.45, 15.43], [4.115, 8.246, 21.234], [1.805, 3.019, 20.106], [6.691, 6.966, 16.641], [2.628, 8.274, 19.819], [1.517, 9.97, 20.189], [3.256, 3.174, 13.71], [4.167, 1.06, 21.486], [8.834, 10.035, 16.978], [8.095, 8.383, 16.151], [9.537, 8.039, 21.39], [0.285, 6.45, 21.694], [5.186, 8.37, 19.512], [2.706, 4.812, 19.879], [7.394, 10.289, 18.269], [5.693, 1.75, 22.494], [3.732, 4.897, 17.986], [7.458, 3.279, 17.625], [8.563, 2.97, 22.194], [6.841, 6.338, 20.296], [8.901, 4.6, 17.959], [7.951, 0.88, 20.764], [1.788, 1.809, 16.033], [4.235, 4.947, 21.388], [3.711, 8.11, 17.886], [7.064, 5.541, 12.955], [3.76, 10.217, 13.58], [2.41, 6.478, 18.096], [3.391, 3.024, 21.557], [4.11, 0.605, 16.208], [8.966, 5.501, 16.202], [4.857, 6.398, 17.419], [5.464, 6.776, 21.67], [2.645, 1.156, 19.965], [1.598, 6.474, 20.125], [7.411, 1.368, 14.025], [9.2, 7.29, 13.781], [5.923, 4.303, 22.174], [2.087, 3.419, 17.938], [0.449, 8.205, 13.913], [7.569, 6.337, 18.357], [4.729, 9.428, 15.161], [6.752, 2.817, 21.254], [4.774, 3.576, 12.507], [6.389, 10.139, 14.485], [6.456, 4.97, 15.881], [8.362, 10.25, 12.857], [10.118, 3.131, 17.329], [7.776, 8.71, 14.15], [4.329, 1.065, 18.196], [8.198, 5.183, 11.134]]}, "run_times": ["melt and quench of 2 cells with the learned potential PET-MAD, 64 runs (152 atoms): 2,771 to 5,399 s each on 4 vCPUs (AMD EPYC, Intel Xeon).", "r²SCAN relaxation, 128 runs (152 atoms): 72 to 537 s each on 16 vCPUs (AMD EPYC, Intel Xeon).", "HSE06 single point, 4 runs (152 atoms): 340 to 747 s each on 16 vCPUs (AMD EPYC, Intel Xeon)."]}